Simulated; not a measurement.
{"formula": "AgCrSe2", "space_group": "R3m", "property": "orbital make-up of the electronic states", "method": {"name": "r²SCAN, with Löwdin's projections of the states", "program": "our DFT code", "known_error": "In our tests on 61 crystals, our DFT code and VASP agreed within 0.05 eV on a centre and 1 point on a share nine times in ten, but another choice of orbitals often changes a share by 10 to 60% of itself, and typically moves a centre by 0.1 eV, or by 0.3 for an early metal's d and 0.7 for a metal's p."}, "notes": ["Our DFT code projects the states on free atoms' orbitals, made orthogonal by Löwdin's method, and our own script averages over energy, so counts and shares are approximate.", "A shell's centre is the mean energy of the middle 80% of its filled states, over all its element's atoms, and its marks are the means around their 10% and 90% points. Its count includes its share of the bonds, so a formally empty shell has one too.", "Energies are from the valence-band top, and states are counted down to −12 eV, or −17 for Cr 3d and Se 4p. A shell may have gaps between its marks, so its centre is a mean and needn't be a level. Weight in a distant band can pull a mark far out, and the centre too.", "The shares of the highest filled and the lowest empty state are means over any states that are degenerate with them. Those within 0.3 eV can differ, since a flatter band nearby can outweigh that state.", "The rest of the states lies in shells that aren't named, such as most elements' outer s, or in no orbital, as between the atoms. Most metals' empty p shells aren't projected on, so their neighbours' counts and shares take in part of that weight.", "These states are calculated without spin–orbit coupling, which would split Se 4p.", "The remaining notes are on the crystal's structure and ground state.", "A crystal with this formula and space group has been made, but this one began from another, predicted structure, and needn't have the same arrangement of atoms.", "r²SCAN can choose the wrong magnetic order, or give one to a crystal that really has none."], "caution": "The crystal's structure or ground state is in some doubt; see the notes after the results.", "values": {"filled_shells": {"Ag 4d": {"electrons_per_atom": 9.9, "centre_eV": -3.67, "lower_mark_eV": -4.6, "upper_mark_eV": -2.2}, "Cr 3d": {"electrons_per_atom": 4.7, "centre_eV": -2.19, "lower_mark_eV": -4.8, "upper_mark_eV": -1.0}, "Se 4p": {"electrons_per_atom": 4.7, "centre_eV": -3.05, "lower_mark_eV": -5.2, "upper_mark_eV": -0.8}}, "shares_within_0.3_eV_of_the_valence_band_top_percent": {"Se 4p": 84, "Cr 3d": 8, "Ag 4d": 6, "the rest": 2}, "shares_within_0.3_eV_of_the_conduction_band_bottom_percent": {"Cr 3d": 56, "Se 4p": 17, "Ag 4d": 1, "the rest": 26}, "shares_of_the_highest_filled_state_percent": {"Se 4p": 94, "Ag 4d": 5, "the rest": 2}, "shares_of_the_lowest_empty_state_percent": {"Cr 3d": 63, "Se 4p": 7, "Ag 4d": 1, "the rest": 30}, "other_spins_edge_below_the_valence_band_top_eV": 0.11, "other_spins_edge_above_the_conduction_band_bottom_eV": 1.02, "top_and_bottom_have_opposite_spins": false}, "structure": {"cell": {"a": 3.708, "c": 20.173}, "sites": [["Ag", "3a", 0, 0, 0], ["Cr", "3a", 0, 0, 0.1649], ["Se", "3a", 0, 0, 0.5681], ["Se", "3a", 0, 0, 0.7625]], "relaxed_in": "r²SCAN", "starting_structure": "a calculated one from the Alexandria database"}, "ground_state": {"method": "r²SCAN", "program": "our DFT code", "energy_above_hull_meV_per_atom": 44, "magnetic_order": "ferromagnetic"}, "notes_on_the_results": {"notes": ["The remaining notes are on the crystal's structure and ground state.", "The crystal lies 44 meV per atom above another structure of this formula, a measured one (COD 9012117) in space group R3m too but with its atoms arranged differently.", "Without a U, the gap in r²SCAN of a compound with moments on an open d shell can be several times too narrow."]}, "run_times": {"this_property": ["Our DFT code, r²SCAN single point with density of states (4 atoms, 9×9×9 k-mesh, 18×18×18 k-mesh for the density of states, spin-polarised): 35 s on 16 vCPUs (AMD EPYC)."]}}